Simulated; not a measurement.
{"formula": "CaMg3Ga2", "space_group": "Immm", "property": "plasma frequency and Fermi velocity", "method": {"name": "r²SCAN", "program": "The DFT code and BoltzTraP2 26.3.1", "known_error": "In our tests on 28 metals, its plasma frequencies missed the measured ones by 13% in the median and were mostly too high, most of all in the magnets Fe and FeSn, at 1.7 and 2.6 times the measured."}, "notes": ["BoltzTraP2 interpolated the bands from 903 irreducible k-points. The sums over the Fermi surface are at 300 K, without spin–orbit coupling. The plasma frequency is Drude's, unscreened. All electrons are taken to have one mean free path λ, which isn't calculated. Correlations that make electrons heavier are left out."], "structure": {"cell": {"a": 4.494, "b": 8.51, "c": 14.107}, "sites": [["Ca", "4i", 0, 0, 0.1302], ["Mg", "4g", 0, 0.3313, 0], ["Mg", "8l", 0, 0.1942, 0.3327], ["Ga", "4h", 0, 0.3542, 0.5], ["Ga", "4j", 0.5, 0, 0.3043]], "relaxed_in": "r²SCAN", "starting_structure": "a calculated one from the Alexandria database"}, "values": {"plasma_frequency_eV": 3.83, "rms_fermi_velocity_1e5_m_per_s": 6.52, "resistivity_times_mean_free_path_1e-16_ohm_m2": 22.9, "lowest_plasma_frequency_eV": 3.18, "highest_plasma_frequency_eV": 4.29, "resistivity_times_mean_free_path_along_best_axis_1e-16_ohm_m2": 17.9, "resistivity_times_mean_free_path_along_worst_axis_1e-16_ohm_m2": 31.0}, "ground_state": {"method": "r²SCAN", "program": "dft", "energy_above_hull_meV_per_atom": 17, "magnetic_order": "none"}, "notes_on_the_results": {"notes": ["The plasma frequency is 4.29 eV along a, 3.96 along b and 3.18 along c, with a root mean square of 3.83. On their own k-mesh, these sums have 0.30 states per eV and atom at the Fermi level.", "The resistivity times λ is 17.9 × 10⁻¹⁶ Ω m² along a, 23.3 along b and 31.0 along c, with a harmonic mean of 22.9."]}, "run_times": {"this_property": ["r²SCAN single point with band energies, 7 runs (12 atoms, 192 k-points): from 7 s (bands at 60 k-points) to 27 s (bands at 320 k-points) on 16 vCPUs (AMD EPYC), summing to 2.1 min.", "BoltzTraP2, band interpolation and Boltzmann transport, 4 runs (12 atoms, 7 bands): from 4 s (159 irreducible k-points) to 9 s (903 irreducible k-points) on 4 vCPUs (AMD EPYC), summing to 24 s.", "Together these used 35 vCPU-minutes."]}}